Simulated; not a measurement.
{"formula": "KDyS2", "space_group": "R-3m", "property": "band gap", "method": {"name": "HSE06, without phonons or spin–orbit coupling", "program": "our DFT code", "known_error": "In our tests on six semiconductors with 4f electrons in the core, HSE06's gap was narrower than the measured one, mostly an edge of absorption, by 0.35 eV on average and by up to 0.6."}, "notes": ["Real 4f levels can lie within the gap, and absorb light below it.", "Coordinates of k are in the reciprocal axes of the conventional cell.", "The remaining notes are on the crystal's structure and ground state.", "Dy is calculated as trivalent, with its 4f electrons held in the core, so their moment and levels are left out. Its PAW file is pslibrary's, regenerated with an added f projector that was set by agreement with VASP."], "caution": "The crystal's structure or ground state is in some doubt; see the notes after the results.", "values": {"band_gap_eV": 3.21, "gap_type": "indirect", "valence_top_at": "Γ", "conduction_bottom_at": "zone-boundary point k = (0, 0.5, 1)", "least_direct_gap_eV": 3.97, "least_direct_gap_at": "zone-boundary point k = (0, 0.5, 1)"}, "structure": {"cell": {"a": 4.016, "c": 21.791}, "sites": [["K", "3a", 0, 0, 0], ["Dy", "3b", 0, 0, 0.5], ["S", "6c", 0, 0, 0.2347]], "relaxed_in": "r²SCAN+rVV10", "starting_structure": "a measured one from the Crystallography Open Database"}, "ground_state": {"method": "r²SCAN+rVV10", "program": "our DFT code", "energy_above_hull_meV_per_atom": 0, "band_gap_eV": 2.62, "magnetic_order_without_4f_moments": "none"}, "notes_on_the_results": {"notes": ["The remaining notes are on the crystal's structure and ground state.", "Learned potentials relaxed some other structures of this formula and put them higher, and DFT didn't calculate them, so one may still be lower."]}, "run_times": {"this_property": ["Our DFT code, HSE06 single point with band energies (4 atoms, 108 k-points, bands at 2 k-points): 43 s on 16 vCPUs (Intel Xeon)."]}}